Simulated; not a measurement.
{"material": "amorphous Ti₀.₆Ga₀.₄O₁.₈ on InSb", "family": "amorphous insulators on silicon, germanium and other cubic channels", "design": {"channel": "InSb", "host": "Ti", "guest": "Ga", "share": 0.4, "nitrogen": 0}, "what": "one periodic stack of amorphous Ti₀.₆Ga₀.₄O₁.₈ and InSb(001), with two interfaces", "formula": "Ga28In48Ti42O138Sb40", "method": "A stack is periodic, with two abrupt interfaces on InSb(001), and has no native oxide, interlayer, hydrogen or fixed charge. Both of the channel's faces end in In. The insulator has just enough extra anions to take the electrons of the faces' cut bonds. The insulator was melted and quenched between the faces by the learned potential PET-MAD, with every mass set to 25 u, under restraints that keep the channel whole, its back bonds free of anions, the anions apart and the film unpolarised. Then r²SCAN relaxed it for up to about eight steps at one k-point, with the channel's inner planes held, and lined up the two sides by the potentials at their atoms. The insulator's edges are medians over 6 cells of the glass alone, which PET-MAD quenched and r²SCAN relaxed. They are from PBE0 with 1/ε∞ of exact exchange, in one snapshot of PET-MAD's zero-point and 300 K vibrations. The channel's edges are HSE06's at r²SCAN's lattice, with the valence edge raised as spin–orbit coupling raises r²SCAN's. The code is our DFT code, but for the channel's lattice and spin–orbit shift and the glass's ε∞, which are VASP's.", "check_against_measurements": {"summary": "This method failed its check, against internal photoemission from one group on 12 channels and photoemission from seven groups on silicon. Between channels, a change in the insulator's conduction edge over the channel's valence edge was 0.68 eV off (root mean square), where 0.5 was allowed and predicting no change gives 0.70. A change of insulator was 0.69 eV off for electrons, against 0.64, and 0.87 for holes, against 0.92. Without silica, both were about twice as far off as predicting no change. Against internal photoemission, the conduction edges of insulators other than silica lay 0.5 eV too low on silicon, on average, and 0.5 eV too high on germanium. Barriers for holes were 0.7 eV too high on average, and Al₂O₃'s and HfO₂'s on silicon 0.9 to 2.3 eV too high. Nine of the alloy channels weren't compared, SiGe among them. The channel's gap, which the barrier for electrons subtracts, is unchecked, as are the density, the permittivity and the bonds.", "properties": {}}, "caveats": ["The potential feels no long-range field, and it sets where the ions near the interface end up, and so the interface's dipole. Melting eight pairs again in r²SCAN moved their mean barriers by up to 0.7 eV, and the standard errors leave that out.", "A stack has a gap if r²SCAN gives it over 0.3 eV at its one k-point. The others are averaged in, and the mean is unsound if they are the majority.", "By our own rule, a cell is partly crystallised if its cations' strongest Bragg peak is over half a perfect crystal's. Glassy ones have 0.15 to 0.4 of it, and some lie between.", "The hybrid's gaps of these glasses can miss those of real films by about 2 eV either way. Silica's is 9.9 eV against a measured 8.9 (Afanas'ev and Stesmans, 2000)."], "caution": "Some of these results are doubtful; see the notes after them.", "this_stack": {"electron_barrier_ev": 2.123, "hole_barrier_ev": 3.017, "r2scan_gap_at_one_k_point_ev": 1.021}, "mean_of_all_stacks": {"electron_barrier_ev": 1.999, "hole_barrier_ev": 3.141, "percent_with_a_gap": 100.0}, "partly_crystallised": false, "strongest_bragg_peak_of_the_cations": 0.126, "mean_atom_of_the_channel_faces": {"bonds_to_insulator_anions": 2.188, "bonds_to_insulator_cations": 0.25, "bonds_along_the_face": 0.0, "share_with_under_four_bonds": 0.0}, "largest_force_left_ev_angstrom": 0.5, "quench_ps": 14.7, "structure_from_learned_potential": {"lattice_angstrom": [[13.113, 0.0, 0.0], [0.0, 13.113, 0.0], [0.0, 0.0, 34.344]], "sites_fractional": [["In", 0.9809, 0.9691, 0.4805], ["In", 0.2614, 0.2478, 0.4662], ["In", 0.0237, 0.5467, 0.4758], ["In", 0.2384, 0.7162, 0.4719], ["In", 0.4875, 0.0141, 0.491], ["In", 0.7125, 0.2193, 0.4825], ["In", 0.4652, 0.4719, 0.4597], ["In", 0.7245, 0.7578, 0.4736], ["Sb", 0.1136, 0.3784, 0.4324], ["Sb", 0.3883, 0.1175, 0.4259], ["Sb", 0.1306, 0.8759, 0.4319], ["Sb", 0.3664, 0.6217, 0.4178], ["Sb", 0.6314, 0.3678, 0.4289], ["Sb", 0.8694, 0.1207, 0.4371], ["Sb", 0.6074, 0.8964, 0.4323], ["Sb", 0.8677, 0.6366, 0.4301], ["In", 0.9953, 0.2487, 0.3844], ["In", 0.2512, 0.0002, 0.382], ["In", 0.0012, 0.7542, 0.383], ["In", 0.2358, 0.487, 0.3794], ["In", 0.503, 0.2507, 0.3804], ["In", 0.7479, 0.0009, 0.3835], ["In", 0.5052, 0.7575, 0.3818], ["In", 0.7537, 0.5029, 0.3824], ["Sb", 0.125, 0.125, 0.3341], ["Sb", 0.375, 0.375, 0.3341], ["Sb", 0.125, 0.625, 0.3341], ["Sb", 0.375, 0.875, 0.3341], ["Sb", 0.625, 0.125, 0.3341], ["Sb", 0.875, 0.375, 0.3341], ["Sb", 0.625, 0.625, 0.3341], ["Sb", 0.875, 0.875, 0.3341], ["In", 0.0, 0.0, 0.2864], ["In", 0.25, 0.25, 0.2864], ["In", 0.0, 0.5, 0.2864], ["In", 0.25, 0.75, 0.2864], ["In", 0.5, 0.0, 0.2864], ["In", 0.75, 0.25, 0.2864], ["In", 0.5, 0.5, 0.2864], ["In", 0.75, 0.75, 0.2864], ["Sb", 0.125, 0.375, 0.2386], ["Sb", 0.375, 0.125, 0.2386], ["Sb", 0.125, 0.875, 0.2386], ["Sb", 0.375, 0.625, 0.2386], ["Sb", 0.625, 0.375, 0.2386], ["Sb", 0.875, 0.125, 0.2386], ["Sb", 0.625, 0.875, 0.2386], ["Sb", 0.875, 0.625, 0.2386], ["In", 0.0, 0.25, 0.1909], ["In", 0.25, 0.0, 0.1909], ["In", 0.0, 0.75, 0.1909], ["In", 0.25, 0.5, 0.1909], ["In", 0.5, 0.25, 0.1909], ["In", 0.75, 0.0, 0.1909], ["In", 0.5, 0.75, 0.1909], ["In", 0.75, 0.5, 0.1909], ["Sb", 0.125, 0.125, 0.1432], ["Sb", 0.375, 0.375, 0.1432], ["Sb", 0.125, 0.625, 0.1432], ["Sb", 0.375, 0.875, 0.1432], ["Sb", 0.625, 0.125, 0.1432], ["Sb", 0.875, 0.375, 0.1432], ["Sb", 0.625, 0.625, 0.1432], ["Sb", 0.875, 0.875, 0.1432], ["In", 0.0017, 0.9961, 0.0953], ["In", 0.2491, 0.2473, 0.0935], ["In", 0.9991, 0.4972, 0.0926], ["In", 0.2464, 0.7505, 0.0942], ["In", 0.507, 0.9945, 0.0948], ["In", 0.7551, 0.249, 0.0931], ["In", 0.4982, 0.5012, 0.0984], ["In", 0.7501, 0.7516, 0.0927], ["Sb", 0.1137, 0.3589, 0.0429], ["Sb", 0.3857, 0.1243, 0.0502], ["Sb", 0.1181, 0.8707, 0.0457], ["Sb", 0.3739, 0.6171, 0.0501], ["Sb", 0.6185, 0.379, 0.0515], ["Sb", 0.8906, 0.1245, 0.0434], ["Sb", 0.6313, 0.8795, 0.0414], ["Sb", 0.8675, 0.6196, 0.0448], ["In", 0.0523, 0.1871, 0.9882], ["In", 0.2756, 0.9814, 0.0056], ["In", 0.9991, 0.7354, 0.9972], ["In", 0.2719, 0.4634, 0.0069], ["In", 0.4931, 0.2718, 0.9991], ["In", 0.7491, 0.0265, 0.9945], ["In", 0.4845, 0.7523, 0.0024], ["In", 0.7151, 0.5148, 0.9988], ["Ga", 0.2022, 0.8279, 0.6004], ["O", 0.5386, 0.3706, 0.5563], ["O", 0.4043, 0.5831, 0.6263], ["Ti", 0.6867, 0.2435, 0.7558], ["O", 0.0464, 0.7236, 0.7791], ["O", 0.9238, 0.7667, 0.9462], ["O", 0.5315, 0.328, 0.762], ["Ga", 0.4639, 0.418, 0.7268], ["O", 0.6295, 0.62, 0.9683], ["O", 0.2485, 0.7827, 0.7469], ["Ti", 0.8779, 0.1608, 0.6418], ["O", 0.0089, 0.2769, 0.821], ["O", 0.6158, 0.6756, 0.8037], ["O", 0.6894, 0.5581, 0.7487], ["O", 0.152, 0.0572, 0.6954], ["Ti", 0.9145, 0.4243, 0.6275], ["O", 0.3043, 0.4323, 0.5689], ["O", 0.7081, 0.8156, 0.533], ["O", 0.6903, 0.9018, 0.6758], ["Ti", 0.0573, 0.6214, 0.6288], ["Ga", 0.3359, 0.5536, 0.8358], ["O", 0.0574, 0.497, 0.9101], ["O", 0.7481, 0.5031, 0.8205], ["O", 0.7199, 0.3699, 0.7226], ["Ga", 0.3897, 0.7168, 0.6342], ["Ti", 0.9655, 0.5203, 0.8716], ["O", 0.8258, 0.7047, 0.8101], ["Ti", 0.594, 0.0343, 0.7783], ["Ti", 0.4012, 0.3834, 0.5396], ["O", 0.4676, 0.3212, 0.6871], ["O", 0.6656, 0.8148, 0.9364], ["O", 0.4726, 0.7568, 0.7628], ["O", 0.7801, 0.0616, 0.6497], ["Ti", 0.6142, 0.8266, 0.5699], ["Ti", 0.3431, 0.1682, 0.8544], ["Ga", 0.9752, 0.0139, 0.5822], ["O", 0.4263, 0.6532, 0.8432], ["O", 0.7054, 0.9691, 0.7637], ["O", 0.38, 0.0356, 0.8504], ["Ti", 0.734, 0.3691, 0.6685], ["O", 0.5564, 0.8246, 0.8605], ["O", 0.1647, 0.3696, 0.79], ["Ti", 0.4899, 0.6581, 0.5209], ["Ga", 0.3037, 0.5, 0.6152], ["O", 0.0987, 0.7366, 0.6075], ["O", 0.2217, 0.7466, 0.9136], ["Ti", 0.4977, 0.7481, 0.8209], ["Ti", 0.3643, 0.8596, 0.5442], ["O", 0.4235, 0.0411, 0.5944], ["O", 0.5694, 0.0191, 0.831], ["O", 0.2623, 0.5311, 0.9519], ["Ga", 0.4515, 0.2058, 0.7503], ["Ga", 0.0234, 0.996, 0.6832], ["O", 0.8944, 0.1138, 0.7869], ["Ti", 0.2494, 0.0628, 0.7368], ["Ti", 0.0322, 0.4258, 0.7795], ["Ga", 0.6807, 0.1258, 0.852], ["O", 0.8893, 0.8581, 0.6531], ["Ti", 0.5481, 0.3416, 0.8964], ["O", 0.5805, 0.3125, 0.9493], ["O", 0.583, 0.6731, 0.4853], ["Ti", 0.4963, 0.9469, 0.8701], ["O", 0.2311, 0.9169, 0.6409], ["O", 0.9438, 0.0707, 0.8667], ["O", 0.5719, 0.141, 0.737], ["O", 0.6581, 0.239, 0.6708], ["O", 0.9022, 0.4952, 0.7505], ["Ti", 0.8568, 0.5488, 0.5556], ["O", 0.3377, 0.9816, 0.5147], ["O", 0.0549, 0.6775, 0.8854], ["Ga", 0.852, 0.8202, 0.5446], ["O", 0.9941, 0.8525, 0.8682], ["O", 0.4872, 0.5503, 0.7341], ["O", 0.2739, 0.1315, 0.9062], ["Ti", 0.1997, 0.0331, 0.5335], ["Ti", 0.6219, 0.7873, 0.6631], ["O", 0.9173, 0.1382, 0.594], ["O", 0.0982, 0.5123, 0.7453], ["Ga", 0.9078, 0.0885, 0.9192], ["Ga", 0.5522, 0.226, 0.5482], ["O", 0.6224, 0.7024, 0.7034], ["Ga", 0.4739, 0.3344, 0.8169], ["O", 0.0148, 0.4656, 0.6714], ["Ga", 0.9141, 0.1817, 0.8329], ["O", 0.9275, 0.4942, 0.5184], ["O", 0.4149, 0.2082, 0.8024], ["O", 0.8761, 0.7569, 0.7329], ["O", 0.0484, 0.0078, 0.5361], ["O", 0.7581, 0.3309, 0.7905], ["O", 0.5918, 0.3662, 0.8434], ["O", 0.1655, 0.5334, 0.6273], ["O", 0.0464, 0.0886, 0.9378], ["Ti", 0.9181, 0.7472, 0.896], ["O", 0.3648, 0.3619, 0.4874], ["Ti", 0.3282, 0.823, 0.9355], ["Ti", 0.1821, 0.7129, 0.785], ["O", 0.4367, 0.161, 0.9548], ["Ti", 0.3278, 0.2767, 0.6731], ["O", 0.8676, 0.9218, 0.5809], ["Ga", 0.9903, 0.5499, 0.7139], ["Ti", 0.7329, 0.2835, 0.9453], ["Ga", 0.6691, 0.1044, 0.688], ["O", 0.7758, 0.3781, 0.9768], ["O", 0.8158, 0.479, 0.6607], ["Ti", 0.386, 0.8729, 0.7607], ["O", 0.5046, 0.8962, 0.5406], ["O", 0.0139, 0.5056, 0.8217], ["O", 0.8806, 0.8545, 0.4944], ["O", 0.3383, 0.1685, 0.7218], ["O", 0.7913, 0.2264, 0.8532], ["O", 0.2113, 0.1689, 0.9811], ["Ga", 0.7213, 0.9189, 0.9069], ["O", 0.8509, 0.2072, 0.9371], ["O", 0.1759, 0.9486, 0.8715], ["O", 0.8284, 0.4137, 0.5854], ["O", 0.8904, 0.912, 0.797], ["O", 0.878, 0.4113, 0.8678], ["O", 0.4819, 0.968, 0.7569], ["O", 0.6595, 0.1623, 0.7993], ["O", 0.7624, 0.1425, 0.7281], ["Ga", 0.2779, 0.938, 0.834], ["O", 0.325, 0.3927, 0.7285], ["O", 0.5823, 0.1388, 0.5071], ["O", 0.8164, 0.9897, 0.9404], ["O", 0.7533, 0.01, 0.8648], ["O", 0.0802, 0.8593, 0.6938], ["Ti", 0.7313, 0.6324, 0.8394], ["O", 0.1938, 0.1338, 0.4995], ["O", 0.1399, 0.1562, 0.7581], ["O", 0.37, 0.7491, 0.5105], ["Ti", 0.3014, 0.2227, 0.9473], ["O", 0.2201, 0.1766, 0.8351], ["Ga", 0.5609, 0.1204, 0.9343], ["O", 0.867, 0.6846, 0.5505], ["O", 0.0038, 0.6599, 0.6796], ["O", 0.6459, 0.9551, 0.5952], ["O", 0.1383, 0.6273, 0.4991], ["O", 0.3141, 0.9405, 0.7135], ["O", 0.9228, 0.9749, 0.7193], ["O", 0.4149, 0.2626, 0.626], ["O", 0.7124, 0.5191, 0.5455], ["Ti", 0.2257, 0.8426, 0.6919], ["O", 0.3816, 0.8901, 0.8966], ["O", 0.6605, 0.1465, 0.9718], ["O", 0.424, 0.2771, 0.8724], ["O", 0.1567, 0.2875, 0.6875], ["Ti", 0.578, 0.645, 0.7479], ["Ti", 0.6857, 0.4015, 0.5683], ["Ti", 0.8413, 0.0187, 0.7579], ["Ti", 0.9133, 0.7748, 0.782], ["Ti", 0.1452, 0.6031, 0.9241], ["O", 0.7022, 0.7838, 0.6166], ["O", 0.6502, 0.6406, 0.8821], ["Ti", 0.7706, 0.4619, 0.7644], ["O", 0.3782, 0.4379, 0.8085], ["O", 0.8602, 0.6196, 0.8782], ["O", 0.5741, 0.9901, 0.9122], ["O", 0.4009, 0.2313, 0.5483], ["Ga", 0.5495, 0.2812, 0.6393], ["O", 0.266, 0.9889, 0.7817], ["O", 0.6041, 0.1885, 0.8903], ["O", 0.4611, 0.4487, 0.9073], ["Ti", 0.7766, 0.9121, 0.633], ["O", 0.3922, 0.8596, 0.8155], ["O", 0.2741, 0.3891, 0.6477], ["O", 0.2787, 0.7371, 0.668], ["O", 0.9768, 0.1451, 0.6804], ["O", 0.2031, 0.7918, 0.8276], ["O", 0.5391, 0.7067, 0.5665], ["Ti", 0.1249, 0.3932, 0.6517], ["O", 0.0007, 0.3107, 0.7416], ["Ga", 0.1721, 0.0339, 0.9153], ["O", 0.5543, 0.058, 0.6636], ["Ga", 0.1294, 0.8054, 0.8746], ["O", 0.229, 0.942, 0.9496], ["Ga", 0.1323, 0.2358, 0.8036], ["O", 0.8108, 0.8329, 0.878], ["O", 0.3604, 0.348, 0.9782], ["O", 0.956, 0.5543, 0.6022], ["O", 0.3359, 0.7827, 0.5903], ["O", 0.5877, 0.1809, 0.5973], ["Ga", 0.8836, 0.942, 0.8507], ["O", 0.703, 0.2872, 0.537], ["O", 0.0986, 0.6383, 0.9695], ["O", 0.2627, 0.5242, 0.8787], ["O", 0.0536, 0.0067, 0.6281], ["O", 0.251, 0.584, 0.7923], ["O", 0.6405, 0.3907, 0.6251], ["Ti", 0.5979, 0.7007, 0.9267], ["Ti", 0.756, 0.3675, 0.8504], ["O", 0.2743, 0.1627, 0.6441], ["Ga", 0.2665, 0.45, 0.7708], ["O", 0.7013, 0.3684, 0.9006], ["O", 0.2136, 0.8869, 0.5517], ["Ti", 0.3224, 0.4437, 0.9162], ["Ga", 0.9549, 0.7913, 0.6922], ["O", 0.4587, 0.7327, 0.9409], ["O", 0.2221, 0.093, 0.5803], ["O", 0.3615, 0.8502, 0.9894], ["O", 0.4503, 0.5238, 0.5186], ["O", 0.041, 0.3453, 0.6168], ["Ti", 0.0645, 0.2153, 0.7166], ["O", 0.847, 0.2964, 0.6484], ["Ti", 0.5508, 0.0483, 0.6125], ["Ga", 0.1907, 0.0523, 0.6357], ["O", 0.4961, 0.8014, 0.645], ["O", 0.2486, 0.3271, 0.9177], ["Ga", 0.3508, 0.1631, 0.5937]]}, "structure_after_r2scan": {"lattice_angstrom": [[13.113, 0.0, 0.0], [0.0, 13.113, 0.0], [0.0, 0.0, 34.344]], "sites_fractional": [["In", 0.9846, 0.9673, 0.4829], ["In", 0.2576, 0.2609, 0.4693], ["In", 0.026, 0.5544, 0.4769], ["In", 0.2463, 0.7159, 0.4739], ["In", 0.4783, 0.0422, 0.4828], ["In", 0.7176, 0.2246, 0.4831], ["In", 0.4691, 0.4755, 0.461], ["In", 0.7294, 0.7705, 0.4804], ["Sb", 0.1113, 0.3851, 0.4333], ["Sb", 0.3744, 0.1362, 0.4221], ["Sb", 0.1328, 0.8733, 0.4339], ["Sb", 0.3703, 0.6234, 0.4183], ["Sb", 0.6353, 0.3727, 0.4301], ["Sb", 0.873, 0.1202, 0.4389], ["Sb", 0.6086, 0.9019, 0.4355], ["Sb", 0.8663, 0.645, 0.4331], ["In", 0.996, 0.2489, 0.3851], ["In", 0.2478, 0.9975, 0.3818], ["In", 0.0013, 0.7544, 0.3835], ["In", 0.238, 0.4888, 0.3797], ["In", 0.5096, 0.2576, 0.3798], ["In", 0.7496, 0.0033, 0.3846], ["In", 0.5095, 0.7616, 0.383], ["In", 0.7589, 0.5081, 0.3832], ["Sb", 0.125, 0.125, 0.3341], ["Sb", 0.375, 0.375, 0.3341], ["Sb", 0.125, 0.625, 0.3341], ["Sb", 0.375, 0.875, 0.3341], ["Sb", 0.625, 0.125, 0.3341], ["Sb", 0.875, 0.375, 0.3341], ["Sb", 0.625, 0.625, 0.3341], ["Sb", 0.875, 0.875, 0.3341], ["In", 0.0, 0.0, 0.2864], ["In", 0.25, 0.25, 0.2864], ["In", 0.0, 0.5, 0.2864], ["In", 0.25, 0.75, 0.2864], ["In", 0.5, 0.0, 0.2864], ["In", 0.75, 0.25, 0.2864], ["In", 0.5, 0.5, 0.2864], ["In", 0.75, 0.75, 0.2864], ["Sb", 0.125, 0.375, 0.2386], ["Sb", 0.375, 0.125, 0.2386], ["Sb", 0.125, 0.875, 0.2386], ["Sb", 0.375, 0.625, 0.2386], ["Sb", 0.625, 0.375, 0.2386], ["Sb", 0.875, 0.125, 0.2386], ["Sb", 0.625, 0.875, 0.2386], ["Sb", 0.875, 0.625, 0.2386], ["In", 0.0, 0.25, 0.1909], ["In", 0.25, 0.0, 0.1909], ["In", 0.0, 0.75, 0.1909], ["In", 0.25, 0.5, 0.1909], ["In", 0.5, 0.25, 0.1909], ["In", 0.75, 0.0, 0.1909], ["In", 0.5, 0.75, 0.1909], ["In", 0.75, 0.5, 0.1909], ["Sb", 0.125, 0.125, 0.1432], ["Sb", 0.375, 0.375, 0.1432], ["Sb", 0.125, 0.625, 0.1432], ["Sb", 0.375, 0.875, 0.1432], ["Sb", 0.625, 0.125, 0.1432], ["Sb", 0.875, 0.375, 0.1432], ["Sb", 0.625, 0.625, 0.1432], ["Sb", 0.875, 0.875, 0.1432], ["In", 0.0032, 0.995, 0.0953], ["In", 0.251, 0.2474, 0.0933], ["In", 0.0013, 0.4946, 0.0923], ["In", 0.2492, 0.7479, 0.0935], ["In", 0.5114, 0.9898, 0.0958], ["In", 0.757, 0.2489, 0.0939], ["In", 0.4956, 0.5033, 0.098], ["In", 0.7534, 0.7491, 0.0936], ["Sb", 0.1221, 0.3623, 0.0406], ["Sb", 0.3924, 0.123, 0.0524], ["Sb", 0.1245, 0.8733, 0.0453], ["Sb", 0.3754, 0.6169, 0.0463], ["Sb", 0.6223, 0.3809, 0.053], ["Sb", 0.8968, 0.129, 0.0444], ["Sb", 0.638, 0.8785, 0.0423], ["Sb", 0.8705, 0.6181, 0.0448], ["In", 0.0633, 0.1869, 0.9904], ["In", 0.2829, 0.9846, 0.0063], ["In", 0.007, 0.7341, 0.9996], ["In", 0.28, 0.4631, 0.0001], ["In", 0.5044, 0.2639, 0.0019], ["In", 0.757, 0.0259, 0.9972], ["In", 0.4949, 0.7529, 0.0024], ["In", 0.7178, 0.5147, 0.9999], ["Ga", 0.2147, 0.8293, 0.6028], ["O", 0.5477, 0.3773, 0.558], ["O", 0.4176, 0.5812, 0.6309], ["Ti", 0.6979, 0.2411, 0.7571], ["O", 0.0611, 0.7251, 0.7809], ["O", 0.9357, 0.7604, 0.9474], ["O", 0.5516, 0.3153, 0.764], ["Ga", 0.4633, 0.4148, 0.7376], ["O", 0.6312, 0.6204, 0.9692], ["O", 0.2623, 0.7854, 0.7492], ["Ti", 0.8923, 0.1648, 0.6403], ["O", 0.0214, 0.2782, 0.822], ["O", 0.6281, 0.6746, 0.8058], ["O", 0.7134, 0.57, 0.7498], ["O", 0.1631, 0.054, 0.6964], ["Ti", 0.9258, 0.4227, 0.6289], ["O", 0.3145, 0.4422, 0.5711], ["O", 0.7125, 0.8078, 0.5426], ["O", 0.7009, 0.9276, 0.682], ["Ti", 0.0692, 0.6202, 0.6314], ["Ga", 0.3575, 0.537, 0.8243], ["O", 0.0652, 0.4994, 0.912], ["O", 0.7573, 0.5024, 0.8222], ["O", 0.7311, 0.3718, 0.7252], ["Ga", 0.411, 0.7171, 0.6334], ["Ti", 0.9732, 0.5159, 0.8733], ["O", 0.8413, 0.7066, 0.8122], ["Ti", 0.6118, 0.0273, 0.7805], ["Ti", 0.4097, 0.391, 0.5416], ["O", 0.4756, 0.3137, 0.6954], ["O", 0.6768, 0.8127, 0.9388], ["O", 0.4817, 0.7515, 0.7661], ["O", 0.7934, 0.0686, 0.6498], ["Ti", 0.6135, 0.8165, 0.58], ["Ti", 0.3533, 0.1683, 0.8563], ["Ga", 0.9917, 0.0116, 0.5835], ["O", 0.4321, 0.6437, 0.841], ["O", 0.7251, 0.9643, 0.768], ["O", 0.3944, 0.0368, 0.8538], ["Ti", 0.7437, 0.3713, 0.6707], ["O", 0.564, 0.814, 0.8653], ["O", 0.174, 0.3669, 0.79], ["Ti", 0.5006, 0.6612, 0.5245], ["Ga", 0.3152, 0.5009, 0.6193], ["O", 0.1122, 0.7376, 0.6127], ["O", 0.2293, 0.7449, 0.9169], ["Ti", 0.507, 0.7425, 0.8232], ["Ti", 0.3737, 0.8599, 0.5454], ["O", 0.4398, 0.0479, 0.594], ["O", 0.5839, 0.0091, 0.8329], ["O", 0.2718, 0.5274, 0.9429], ["Ga", 0.468, 0.1964, 0.7513], ["Ga", 0.0318, 0.9859, 0.6818], ["O", 0.9024, 0.1178, 0.7924], ["Ti", 0.2601, 0.0596, 0.7389], ["Ti", 0.0335, 0.4073, 0.7846], ["Ga", 0.6894, 0.1241, 0.8539], ["O", 0.9158, 0.8838, 0.6625], ["Ti", 0.5588, 0.3406, 0.8992], ["O", 0.5899, 0.3086, 0.9513], ["O", 0.5933, 0.679, 0.4891], ["Ti", 0.5072, 0.9404, 0.8715], ["O", 0.2497, 0.917, 0.6431], ["O", 0.9562, 0.0729, 0.8703], ["O", 0.5876, 0.1294, 0.7381], ["O", 0.6718, 0.2377, 0.676], ["O", 0.9152, 0.4853, 0.7541], ["Ti", 0.8676, 0.5509, 0.5581], ["O", 0.3529, 0.9834, 0.516], ["O", 0.0668, 0.6799, 0.8873], ["Ga", 0.8544, 0.8212, 0.5506], ["O", 0.0053, 0.8527, 0.8701], ["O", 0.5114, 0.544, 0.7357], ["O", 0.284, 0.1328, 0.9074], ["Ti", 0.2125, 0.0361, 0.5355], ["Ti", 0.6351, 0.8102, 0.6696], ["O", 0.933, 0.1364, 0.593], ["O", 0.1057, 0.4972, 0.7455], ["Ga", 0.9176, 0.0866, 0.9228], ["Ga", 0.5586, 0.2328, 0.5499], ["O", 0.6261, 0.7172, 0.7065], ["Ga", 0.4898, 0.3258, 0.8181], ["O", 0.0244, 0.4569, 0.673], ["Ga", 0.9247, 0.1844, 0.8376], ["O", 0.9367, 0.4965, 0.5207], ["O", 0.4307, 0.1999, 0.8042], ["O", 0.8887, 0.7673, 0.7354], ["O", 0.0606, 0.0064, 0.5368], ["O", 0.7675, 0.3297, 0.7926], ["O", 0.6047, 0.362, 0.8457], ["O", 0.1769, 0.5328, 0.632], ["O", 0.0561, 0.0869, 0.9406], ["Ti", 0.9289, 0.7453, 0.897], ["O", 0.3697, 0.3661, 0.4899], ["Ti", 0.3372, 0.8245, 0.9366], ["Ti", 0.1968, 0.7161, 0.787], ["O", 0.446, 0.1565, 0.9561], ["Ti", 0.3422, 0.2789, 0.6766], ["O", 0.8812, 0.9207, 0.587], ["Ga", 0.9973, 0.538, 0.7153], ["Ti", 0.7419, 0.2818, 0.948], ["Ga", 0.6825, 0.0972, 0.6898], ["O", 0.7826, 0.3773, 0.9792], ["O", 0.8292, 0.4789, 0.664], ["Ti", 0.3992, 0.8725, 0.7635], ["O", 0.5114, 0.8786, 0.5525], ["O", 0.023, 0.4986, 0.8233], ["O", 0.8762, 0.8621, 0.5001], ["O", 0.348, 0.1658, 0.7255], ["O", 0.7996, 0.226, 0.8564], ["O", 0.2213, 0.1559, 0.9837], ["Ga", 0.7331, 0.9177, 0.9098], ["O", 0.8597, 0.2051, 0.94], ["O", 0.1854, 0.9502, 0.8727], ["O", 0.8369, 0.4171, 0.5876], ["O", 0.907, 0.9144, 0.8005], ["O", 0.8864, 0.408, 0.8701], ["O", 0.5024, 0.9573, 0.7577], ["O", 0.6693, 0.1591, 0.8013], ["O", 0.7757, 0.1385, 0.7308], ["Ga", 0.2937, 0.9368, 0.8378], ["O", 0.3249, 0.4004, 0.7244], ["O", 0.5829, 0.1491, 0.5069], ["O", 0.8272, 0.987, 0.9439], ["O", 0.7653, 0.012, 0.8687], ["O", 0.0987, 0.8534, 0.6956], ["Ti", 0.743, 0.6329, 0.8405], ["O", 0.2068, 0.1383, 0.5023], ["O", 0.1509, 0.1508, 0.7597], ["O", 0.3792, 0.7507, 0.5118], ["Ti", 0.311, 0.2195, 0.9511], ["O", 0.2311, 0.1711, 0.8359], ["Ga", 0.569, 0.1157, 0.9352], ["O", 0.8817, 0.6868, 0.5547], ["O", 0.0121, 0.6525, 0.6825], ["O", 0.6622, 0.9496, 0.6009], ["O", 0.1419, 0.6315, 0.501], ["O", 0.3303, 0.9422, 0.7157], ["O", 0.9559, 0.9949, 0.727], ["O", 0.4316, 0.2643, 0.6302], ["O", 0.7239, 0.522, 0.5474], ["Ti", 0.2455, 0.8436, 0.6934], ["O", 0.3846, 0.8838, 0.8942], ["O", 0.6688, 0.1432, 0.9725], ["O", 0.4251, 0.2883, 0.8725], ["O", 0.1628, 0.285, 0.6898], ["Ti", 0.5915, 0.6451, 0.75], ["Ti", 0.6945, 0.4048, 0.5698], ["Ti", 0.8591, 0.0229, 0.7614], ["Ti", 0.9282, 0.7789, 0.7846], ["Ti", 0.1512, 0.6071, 0.9275], ["O", 0.7317, 0.7887, 0.6307], ["O", 0.6649, 0.6384, 0.8836], ["Ti", 0.7795, 0.4625, 0.766], ["O", 0.4138, 0.4321, 0.7962], ["O", 0.8723, 0.6174, 0.8792], ["O", 0.5832, 0.9843, 0.9141], ["O", 0.4091, 0.2395, 0.552], ["Ga", 0.5651, 0.2742, 0.6439], ["O", 0.2849, 0.9858, 0.7842], ["O", 0.6039, 0.1848, 0.8903], ["O", 0.4739, 0.4467, 0.9111], ["Ti", 0.7954, 0.9193, 0.6374], ["O", 0.4096, 0.8606, 0.8184], ["O", 0.2828, 0.3829, 0.6471], ["O", 0.311, 0.7421, 0.6717], ["O", 0.9911, 0.1425, 0.677], ["O", 0.2194, 0.7914, 0.8304], ["O", 0.5564, 0.6873, 0.5713], ["Ti", 0.1352, 0.3862, 0.6527], ["O", 0.0075, 0.2969, 0.7434], ["Ga", 0.1819, 0.0356, 0.9166], ["O", 0.5633, 0.0687, 0.6625], ["Ga", 0.1408, 0.8069, 0.8764], ["O", 0.2393, 0.9421, 0.95], ["Ga", 0.1464, 0.2326, 0.8038], ["O", 0.8222, 0.8332, 0.8803], ["O", 0.3677, 0.3348, 0.9837], ["O", 0.969, 0.5526, 0.6045], ["O", 0.3445, 0.7769, 0.5914], ["O", 0.6042, 0.1856, 0.5978], ["Ga", 0.8958, 0.9437, 0.8537], ["O", 0.7118, 0.2927, 0.5377], ["O", 0.1113, 0.6345, 0.9744], ["O", 0.2852, 0.4839, 0.8642], ["O", 0.0729, 0.0015, 0.6279], ["O", 0.2619, 0.5828, 0.7872], ["O", 0.651, 0.3879, 0.6281], ["Ti", 0.6062, 0.7019, 0.9269], ["Ti", 0.7618, 0.3656, 0.8519], ["O", 0.2884, 0.1639, 0.6466], ["Ga", 0.2394, 0.4612, 0.7581], ["O", 0.7102, 0.3658, 0.9031], ["O", 0.2255, 0.8897, 0.5545], ["Ti", 0.3332, 0.4324, 0.9079], ["Ga", 0.9743, 0.7858, 0.6951], ["O", 0.4674, 0.7358, 0.941], ["O", 0.2359, 0.0943, 0.5824], ["O", 0.3756, 0.8567, 0.9893], ["O", 0.4592, 0.5276, 0.5196], ["O", 0.0492, 0.3423, 0.6173], ["Ti", 0.073, 0.2043, 0.7171], ["O", 0.8559, 0.2984, 0.6493], ["Ti", 0.5674, 0.0516, 0.6117], ["Ga", 0.2057, 0.0526, 0.6386], ["O", 0.5244, 0.8039, 0.636], ["O", 0.2548, 0.3241, 0.9232], ["Ga", 0.3632, 0.1669, 0.5971]]}, "definitions": "The barrier for holes is the channel's valence edge less the insulator's, and that for electrons is the insulator's conduction edge less the channel's. By our own rule, the glass's valence edge passes over one filled level for every 20 anions, which in oxides usually puts it 0.2 to 0.7 eV under the highest, and with nitrogen can put it further. Its conduction edge passes over up to as many empty levels that are spread over fewer than ten atoms.", "notes_on_the_results": {"caveats": ["The channel has next to no gap in this calculation, and any that the real one has would lower the barrier for electrons."]}, "run_times": ["r²SCAN and HSE06 on the channel's crystal in our DFT code (8 atoms): 59 s on 16 vCPUs (AMD EPYC).", "melt, quench and vibrations of the glass with PET-MAD, 6 runs (112 atoms): 2,426 to 2,593 s each on 4 vCPUs (AMD EPYC).", "r²SCAN relaxation of the glass in our DFT code, 6 runs (112 atoms): 169 to 519 s each on 16 vCPUs (AMD EPYC).", "levels of the glass in our DFT code, once with HSE06 and twice with dielectric-dependent PBE0, 6 runs (112 atoms): 354 to 638 s each on 16 vCPUs (AMD EPYC).", "melt and quench of the insulator on the channel with PET-MAD, 10 runs (296 atoms): 779 to 1,493 s each on 16 vCPUs (Intel Xeon).", "r²SCAN relaxation of the stack in our DFT code, 10 runs (296 atoms): 512 to 1,084 s each on 16 vCPUs (AMD EPYC, Intel Xeon)."]}